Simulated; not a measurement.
{"formula": "Pt8Cu2In", "space_group": "C2/m", "property": "Bader charges", "method": {"name": "r²SCAN, with Bader's analysis of the density", "program": "our DFT code", "known_error": "In our tests on over 100 crystals, our DFT code's and VASP's mean charges of an element differed by 0.01 e in the median, and by about 0.3 e at most, in perchlorates, where our DFT code's match a calculation with all the electrons."}, "notes": ["Sites are numbered by element in the order of the structure's list, and are given only where an element's atoms differ by 0.05 e or more.", "A Bader charge is not an oxidation state: in a salt it's usually smaller, and in an alloy it also counts how the atoms share the space.", "Our own script averages the atoms' charges, and gives any maximum of the density on a bond between two like atoms of a non-metal or metalloid to those atoms.", "Electrons between the atoms, as in an electride, count as an atom's unless the density has a maximum there.", "The values leave out spin–orbit coupling."], "values": {"mean_charges_e": {"Pt": -0.25, "Cu": 0.44, "In": 1.14}, "charges_of_unlike_sites_e": {"Pt1": -0.24, "Pt2": -0.22, "Pt3": -0.3, "Pt4": -0.25}, "mean_basin_volumes_Å3": {"Pt": 16.5, "Cu": 10.3, "In": 12.5}}, "structure": {"cell": {"a": 14.114, "b": 3.922, "c": 6.209, "beta": 105.7}, "sites": [["Pt", "4i", 0.0975, 0, 0.4564], ["Pt", "4i", 0.1835, 0, 0.9152], ["Pt", "4i", 0.3578, 0, 0.8029], ["Pt", "4i", 0.4503, 0, 0.2791], ["Cu", "4i", 0.2726, 0, 0.3634], ["In", "2a", 0, 0, 0]], "relaxed_in": "r²SCAN", "starting_structure": "a calculated one from the Alexandria database"}, "ground_state": {"method": "r²SCAN", "program": "our DFT code", "energy_above_hull_meV_per_atom": 47, "magnetic_order": "none"}, "run_times": {"this_property": ["Our DFT code, r²SCAN single point with Bader charges (11 atoms, 600 k-points): 33 s on 16 vCPUs (Intel Xeon)."]}}